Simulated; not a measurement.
{"series": "The residual resistivity of amorphous Ni–Al–N with about 40 at.% N", "what_changes": "the share of Al, in place of Ni", "about": "These values are gathered from the members' own records, and the series may have further members that aren't given here. A pair of members is compared in the methods that have both. The methods disagree on it if two put it in opposite orders, each by more than any stated margin, and it's otherwise too close to tell if one is within that margin. Signs are counted likewise. A percentage is null where the mean size is within the margin. Agreement between methods doesn't show that they're right.", "quantities": [{"quantity": "the residual resistivity, in µΩ·cm", "methods_and_checks": ["The Kubo–Greenwood formula on plane-wave DFT in VASP, with our own extrapolation from an added scattering rate η to none, in three glasses of about 140 atoms that a learned potential quenched, with their atoms at rest after relaxations by a learned potential and then PBEsol. The cells' scatter leaves a value unsure by several per cent or more, in all the methods alike, so close members' order is unsure. We haven't tested the size of the glass's cell, or the speed of its quench. This method missed its lab check on glasses. r²SCAN (or PBEsol, for one with moments) was off by a factor of 1.5 on average, where our limit for passing is 1.35, against the measured resistivities of 14 amorphous alloys of transition metals with Si, Al or N. It was too low for 12 of them, and sevenfold too low for the richest in Si. It also put two of Ti with Si in the wrong order, among three pairs that differ only in composition. All were of two elements, only one had N, and none had Cu, Ru, Rh, Ir, B, C, O or two transition metals."], "members": [{"member": "12.1 at.% Al", "note": "Its moments began parallel, and its electrons' spins never flip. Unaligned moments or spin–orbit coupling could raise the value. r²SCAN tends to overestimate metals' moments. Above about 300 µΩ·cm, localisation and the functionals' too small gaps matter, so the true value may be far higher. Up to 20 of a cell's light atoms ended within 1.6 Å of another, and so are bonded to each other. Over a quarter of a cell's N has paired, some as closely as in N₂, so it is partly a metal with trapped molecules. Its elements have begun to part, on the scale of the whole cell, so the value may depend on the cell's size. A relaxation stopped early, with forces of up to 0.33 eV/Å and pressures of up to 0.3 GPa.", "PBEsol": 318.0, "r²SCAN": 359.0, "LDA": 317.0}, {"member": "24.3 at.% Al", "note": "Its moments began parallel, and its electrons' spins never flip. Unaligned moments or spin–orbit coupling could raise the value. r²SCAN tends to overestimate metals' moments. Above about 300 µΩ·cm, localisation and the functionals' too small gaps matter, so the true value may be far higher. The methods differ by over 30%. Up to 12 of a cell's light atoms ended within 1.6 Å of another, and so are bonded to each other. Its elements have begun to part, on the scale of the whole cell, so the value may depend on the cell's size. A relaxation stopped early, with forces of up to 0.29 eV/Å and pressures of up to 0.4 GPa.", "PBEsol": 477.0, "r²SCAN": 627.0, "LDA": 465.0}], "agreement": {"margin": 10.0, "all methods": {"on_each_member's_sign": {"agree": 2, "disagree": 0}, "on_each_pair's_order": {"agree": 1, "disagree": 0}}, "r²SCAN against PBEsol": {"on_each_member's_sign": {"agree": 2, "disagree": 0}, "on_each_pair's_order": {"agree": 1, "disagree": 0}, "mean_difference": 95.5, "mean_absolute_difference_as_percent_of_the_mean_size": 24.0, "mean_absolute_difference_in_changes_between_members_as_percent_of_their_mean_size": 68.6}, "LDA against PBEsol": {"on_each_member's_sign": {"agree": 2, "disagree": 0}, "on_each_pair's_order": {"agree": 1, "disagree": 0}, "mean_difference": -6.5, "mean_absolute_difference_as_percent_of_the_mean_size": 1.6, "mean_absolute_difference_in_changes_between_members_as_percent_of_their_mean_size": 6.9}}}]}